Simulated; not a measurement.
{"material": "Pm-3m SmRh(100) on P6₃/mmc Ti₂AlN(0001)", "family": "joints between two conductors", "design": {"substrate": "Ti2AlN", "film": "SmRh", "fit": 1}, "method": "One abrupt interface between two stoichiometric slabs in vacuum, at 0 K, with the film strained to the substrate. Indices are on the axes of each space group's standard setting. Each crystal was relaxed beforehand in r²SCAN+rVV10 in VASP. The learned potential PET-MAD ranked its faces and endings, and with D3 chose the arrangement, and but for magnetic metals and some other magnets set the film's thinning and inner displacements and each slab's far face, which DFT holds as they are. r²SCAN+rVV10 in our DFT code (PAW, 480 eV, dipole correction) relaxed up to 6 Å on each side of the interface, and the same atoms of each slab alone, for up to three pairs of endings. The values are those of the pair with the highest work of separation less the cost of its two cuts, which is the potential's less what the bare slabs gain in DFT.", "check_against_measurements": {"summary": "The works were compared with published values for 30 pairs. The 6 pairs of solid elements, whose values rest on estimated surface energies, were 0.27 J/m² off (root mean square), but the 24 of a metal on a carbide, nitride or boride, mostly measured as liquid drops and then raised by 28% (the median by which the solid metals' calculated surface energies exceed their liquids' measured surface tensions), were 1.3 J/m² too high on average, and their differences hardly beat predicting none (1.15 against 1.26 J/m²). The work functions of 41 faces, nearly all of elements, were 0.31 eV off, and 0.11 eV too low on average. Works between other compounds, and the distance, are unchecked. About a fifth of the library was added after this comparison: most of its magnets, ordered alloys and semimetals, every crystal of over 24 atoms, and those with Pr, Nd or a noble gas.", "properties": {"work of separation": {"bar": "missed, with an error in a change of 1.18 J/m², against a bar of 0.45 and 1.44 for predicting no change", "least_change_taken_as_resolved": "1.45 J/m²"}, "contact potential": {"bar": "missed, with an error in a change of 0.41 eV, against a bar of 0.30 and 0.82 for predicting no change", "least_change_taken_as_resolved": "0.45 eV"}}}, "known_limit": "Where our DFT code holds a lanthanide's 4f shell in the core, it uses pslibrary's PAW files with an added f projector. That projector was set by agreement with VASP, so a repeat in VASP isn't wholly independent.", "warnings": ["The 4f electrons of Sm are held in the core, as for a trivalent atom, by pslibrary's PAW files with an added f projector that was set by agreement with VASP.", "Nothing tests how far the two crystals would react in time, or whether this interface could be grown. Other faces, endings or oxygen contents can give very different values."], "substrate": {"formula": "Ti2AlN", "space_group": "P6_3/mmc", "lattice_lengths_A": [2.975, 2.975, 13.605], "face": "(0001)", "cells_in_the_ending": 1, "outer_planes_before_relaxing": "Ti, N at 1.2 Å, Ti at 2.3 Å", "on_the_relaxed_bare_face": "each element's outermost atom lies at a depth of 0.0 Å for Ti, 1.1 Å for N and 4.5 Å for Al", "bare_work_function_eV": 4.87}, "film": {"formula": "SmRh", "space_group": "Pm-3m", "lattice_lengths_A": [3.468, 3.468, 3.468], "face": "(100)", "cells_in_the_ending": 1, "outer_planes_before_relaxing": "Rh, Sm at 1.7 Å", "on_the_relaxed_bare_face": "each element's outermost atom lies at a depth of 0.0 Å for Rh and 1.3 Å for Sm", "note": "The lattice lengths are the unstrained crystal's, and the bare levels the strained film's.", "bare_work_function_eV": 4.33}, "fit": "10 cells of SmRh(100) on 15 of Ti₂AlN(0001), with [03-1] along [7-5-20], in 115.0 Å² and 200 atoms; the film is strained by −0.3% and −4.1% in the plane and +2.1% along its normal", "values": {"work_of_separation_J_per_m2": 5.03, "shortest_distance_across_A": 2.33, "contact_potential_eV": -0.54}, "standard_errors": {}, "definitions": {"work_of_separation_J_per_m2": "The energy to part the interface into two relaxed slabs, with the film still strained.", "shortest_distance_across_A": "The shortest distance between an atom of the substrate and one of the film.", "contact_potential_eV": "The film's work function less the substrate's, on the bare faces that join."}, "search": ["the learned potential PET-MAD, with D3's dispersion, relaxed 32 placings of 4 pairs of endings, and has a work of separation of 5.30 J/m² for this one", "Ti₂AlN ends, before relaxing and in one cell of its face, in Ti, N at 1.2 Å, Ti at 2.3 Å", "SmRh ends, before relaxing and in one cell of its face, in Rh, Sm at 1.7 Å", "the potential has no spin, and was given Y in place of Sm"], "other_endings": ["in the same DFT with Ti₂AlN ending in Al, Ti at 2.2 Å, which ranks 0.63 J/m² behind: contact potential +0.29 eV and work of separation 4.42 J/m², with a bare work function of 4.04 eV for Ti₂AlN and Rh–Al nearest across (its joined cell's furthest atom, of Al, moved 0.97 Å)"], "bonding": "shortest distance across 2.33 Å (Rh–Ti, the film's atom first); contacts within 1.17 times their covalent radii and 0.7 Å of both atoms' shortest: Rh–Ti 23.5 per nm² at 2.33–3.01 Å", "structure": {"cell_A": [[-2.975, 10.306, 0.0], [-10.413, -2.577, 0.0], [0.0, 0.0, 38.4]], "symbols": "Al Ti N Ti Al Ti N Ti Al Ti N Ti Al Ti N Ti Al Ti N Ti Al Ti N Ti Al Ti N Ti Al Ti N Ti Al Ti N Ti Al Ti N Ti Al Ti N Ti Al Ti N Ti Al Ti N Ti Al Ti N Ti Al Ti N Ti Al Ti N Ti Al Ti N Ti Al Ti N Ti Al Ti N Ti Al Ti N Ti Al Ti N Ti Al Ti N Ti Al Ti N Ti Al Ti N Ti Al Ti N Ti Al Ti N Ti Al Ti N Ti Al Ti N Ti Al Ti N Ti Al Ti N Ti Sm Rh Sm Rh Sm Rh Sm Rh Sm Rh Sm Rh Sm Rh Sm Rh Sm Rh Sm Rh Sm Rh Sm Rh Sm Rh Sm Rh Sm Rh Sm Rh Sm Rh Sm Rh Sm Rh Sm Rh Sm Rh Sm Rh Sm Rh Sm Rh Sm Rh Sm Rh Sm Rh Sm Rh Sm Rh Sm Rh Sm Rh Sm Rh Sm Rh Sm Rh Sm Rh Sm Rh Sm Rh Sm Rh Sm Rh Sm Rh", "substrate_atoms": 120, "positions_from_the_learned_potential_A": [[-8.92, 1.71, 6.68], [-7.44, 0.86, 8.91], [-8.93, 0.0, 10.08], [-8.93, 1.72, 11.24], [-7.44, 0.86, 13.45], [-8.94, 1.72, 15.65], [-8.92, 0.01, 16.8], [-7.45, 0.89, 17.95], [-10.41, 4.29, 6.68], [-8.93, 3.43, 8.91], [-10.41, 2.58, 10.08], [-10.41, 4.29, 11.24], [-8.93, 3.44, 13.45], [-10.43, 4.3, 15.67], [-10.41, 2.58, 16.84], [-8.91, 3.48, 17.95], [-11.9, 6.87, 6.68], [-10.41, 6.01, 8.91], [-11.9, 5.15, 10.08], [-11.9, 6.87, 11.24], [-10.41, 6.01, 13.45], [-11.92, 6.86, 15.68], [-11.9, 5.15, 16.86], [-10.37, 6.06, 17.94], [-5.95, 1.71, 6.68], [-4.46, 0.86, 8.91], [-5.95, 0.0, 10.08], [-5.95, 1.72, 11.24], [-4.46, 0.86, 13.45], [-5.95, 1.72, 15.63], [-5.98, -0.01, 16.75], [-4.53, 0.82, 17.95], [-7.44, 4.29, 6.68], [-5.95, 3.43, 8.91], [-7.44, 2.58, 10.08], [-7.44, 4.29, 11.24], [-5.95, 3.44, 13.45], [-7.44, 4.3, 15.63], [-7.46, 2.59, 16.76], [-5.96, 3.39, 17.9], [-8.92, 6.87, 6.68], [-7.44, 6.01, 8.91], [-8.93, 5.15, 10.08], [-8.93, 6.87, 11.24], [-7.44, 6.01, 13.45], [-8.92, 6.87, 15.63], [-8.92, 5.18, 16.79], [-7.38, 5.98, 17.96], [-7.44, -0.86, 6.68], [-8.93, 8.59, 8.91], [-10.41, 7.73, 10.08], [-7.44, -0.86, 11.24], [-8.93, 8.59, 13.45], [-7.45, -0.86, 15.63], [-10.39, 7.75, 16.78], [-8.92, 8.6, 17.97], [-2.97, 1.71, 6.68], [-1.49, 0.86, 8.91], [-2.98, 0.0, 10.08], [-2.98, 1.72, 11.24], [-1.49, 0.86, 13.45], [-2.97, 1.7, 15.69], [-2.98, -0.01, 16.86], [-1.5, 0.87, 18.1], [-4.46, 4.29, 6.68], [-2.98, 3.43, 8.91], [-4.46, 2.58, 10.08], [-4.46, 4.29, 11.24], [-2.98, 3.44, 13.45], [-4.44, 4.28, 15.65], [-4.45, 2.56, 16.8], [-2.98, 3.43, 18.03], [-5.95, 6.87, 6.68], [-4.46, 6.01, 8.91], [-5.95, 5.15, 10.08], [-5.95, 6.87, 11.24], [-4.46, 6.01, 13.45], [-5.93, 6.87, 15.65], [-5.93, 5.12, 16.73], [-4.48, 6.0, 17.96], [-4.46, -0.86, 6.68], [-5.95, 8.59, 8.91], [-7.44, 7.73, 10.08], [-4.46, -0.86, 11.24], [-5.95, 8.59, 13.45], [-4.46, -0.87, 15.65], [-7.44, 7.71, 16.77], [-6.0, 8.56, 18.0], [-10.41, -0.86, 6.68], [-8.93, -1.72, 8.91], [-0.0, 0.0, 10.08], [-10.41, -0.86, 11.24], [-8.93, -1.72, 13.45], [-10.43, -0.87, 15.69], [-2.99, 10.3, 16.86], [-8.88, -1.71, 17.94], [-1.49, 4.29, 6.68], [-10.41, 0.86, 8.91], [-1.49, 2.58, 10.08], [-1.49, 4.29, 11.24], [-10.41, 0.86, 13.45], [-1.49, 4.29, 15.69], [-1.5, 2.57, 16.85], [-10.38, 0.86, 17.99], [-2.97, 6.87, 6.68], [-11.9, 3.43, 8.91], [-2.98, 5.15, 10.08], [-2.98, 6.87, 11.24], [-11.9, 3.44, 13.45], [-2.97, 6.87, 15.7], [-2.97, 5.15, 16.84], [-11.87, 3.44, 18.04], [-4.46, 9.44, 6.68], [-2.98, 8.59, 8.91], [-4.46, 7.73, 10.08], [-4.46, 9.45, 11.24], [-2.98, 8.59, 13.45], [-4.46, 9.44, 15.71], [-4.45, 7.74, 16.87], [-2.95, 8.61, 18.1], [-9.32, 0.21, 31.72], [-6.94, -0.3, 30.15], [-9.31, 0.22, 28.35], [-6.93, -0.3, 26.69], [-9.31, 0.22, 24.92], [-6.88, -0.31, 23.17], [-9.3, 0.2, 21.65], [-7.24, -0.55, 19.9], [-6.49, 2.02, 31.72], [-4.11, 1.5, 30.15], [-6.49, 2.02, 28.35], [-4.11, 1.5, 26.69], [-6.49, 2.02, 24.92], [-4.17, 1.49, 23.2], [-6.39, 1.98, 21.2], [-3.63, 1.64, 19.96], [-3.66, 3.82, 31.72], [-1.28, 3.3, 30.15], [-3.66, 3.82, 28.35], [-1.28, 3.31, 26.69], [-3.66, 3.82, 24.92], [-1.3, 3.33, 23.34], [-3.69, 3.9, 21.57], [-1.32, 3.38, 20.03], [-10.36, 7.68, 31.72], [-7.98, 7.17, 30.15], [-10.35, 7.69, 28.35], [-7.97, 7.17, 26.69], [-10.35, 7.69, 24.92], [-8.01, 7.17, 23.17], [-10.46, 7.58, 21.49], [-8.4, 7.01, 19.88], [-4.56, -0.82, 31.72], [-5.15, 8.97, 30.15], [-4.55, -0.81, 28.35], [-5.15, 8.98, 26.69], [-4.55, -0.81, 24.92], [-5.19, 8.96, 23.25], [-4.59, -0.82, 21.24], [-4.85, 9.22, 19.98], [-1.73, 0.99, 31.72], [-9.76, -2.11, 30.15], [-1.73, 0.99, 28.35], [-9.76, -2.1, 26.69], [-1.73, 0.99, 24.92], [-9.74, -2.11, 23.32], [-1.72, 1.03, 21.74], [-10.03, -1.92, 20.01], [-8.42, 4.85, 31.72], [-6.04, 4.34, 30.15], [-8.42, 4.85, 28.35], [-6.04, 4.34, 26.69], [-8.42, 4.85, 24.92], [-6.05, 4.34, 23.19], [-8.35, 4.72, 21.43], [-5.84, 4.67, 19.91], [-5.6, 6.65, 31.72], [-3.22, 6.14, 30.15], [-5.59, 6.66, 28.35], [-3.21, 6.14, 26.69], [-5.59, 6.66, 24.92], [-3.26, 6.17, 23.27], [-5.66, 6.81, 21.4], [-3.12, 6.25, 20.0], [-2.77, 8.46, 31.72], [-10.8, 5.37, 30.15], [-2.77, 8.46, 28.35], [-10.8, 5.37, 26.69], [-2.77, 8.46, 24.92], [-10.76, 5.34, 23.27], [-2.73, 8.47, 21.6], [-10.8, 4.97, 19.99], [-11.25, 3.05, 31.72], [-8.87, 2.53, 30.15], [-11.25, 3.05, 28.35], [-8.87, 2.54, 26.69], [-11.25, 3.05, 24.92], [-8.8, 2.52, 23.25], [-11.24, 3.0, 21.65], [-9.0, 2.17, 19.93]], "relaxed_positions_A": [[-8.92, 1.71, 6.68], [-7.44, 0.86, 8.91], [-8.93, 0.0, 10.08], [-8.93, 1.72, 11.24], [-7.44, 0.86, 13.45], [-8.94, 1.72, 15.68], [-8.92, 0.0, 16.84], [-7.44, 0.87, 17.99], [-10.41, 4.29, 6.68], [-8.93, 3.43, 8.91], [-10.41, 2.58, 10.08], [-10.41, 4.29, 11.24], [-8.93, 3.44, 13.45], [-10.42, 4.29, 15.69], [-10.41, 2.58, 16.88], [-8.91, 3.45, 18.01], [-11.9, 6.87, 6.68], [-10.41, 6.01, 8.91], [-11.9, 5.15, 10.08], [-11.9, 6.87, 11.24], [-10.41, 6.01, 13.45], [-11.91, 6.86, 15.69], [-11.9, 5.16, 16.88], [-10.37, 6.04, 17.99], [-5.95, 1.71, 6.68], [-4.46, 0.86, 8.91], [-5.95, 0.0, 10.08], [-5.95, 1.72, 11.24], [-4.46, 0.86, 13.45], [-5.96, 1.72, 15.65], [-5.98, -0.01, 16.79], [-4.52, 0.84, 17.99], [-7.44, 4.29, 6.68], [-5.95, 3.43, 8.91], [-7.44, 2.58, 10.08], [-7.44, 4.29, 11.24], [-5.95, 3.44, 13.45], [-7.44, 4.3, 15.65], [-7.45, 2.59, 16.81], [-5.94, 3.41, 17.95], [-8.92, 6.87, 6.68], [-7.44, 6.01, 8.91], [-8.93, 5.15, 10.08], [-8.93, 6.87, 11.24], [-7.44, 6.01, 13.45], [-8.92, 6.87, 15.66], [-8.91, 5.18, 16.83], [-7.4, 6.0, 17.97], [-7.44, -0.86, 6.68], [-8.93, 8.59, 8.91], [-10.41, 7.73, 10.08], [-7.44, -0.86, 11.24], [-8.93, 8.59, 13.45], [-7.45, -0.86, 15.66], [-10.39, 7.75, 16.82], [-8.92, 8.59, 18.01], [-2.97, 1.71, 6.68], [-1.49, 0.86, 8.91], [-2.98, 0.0, 10.08], [-2.98, 1.72, 11.24], [-1.49, 0.86, 13.45], [-2.97, 1.7, 15.69], [-2.98, -0.01, 16.87], [-1.5, 0.86, 18.1], [-4.46, 4.29, 6.68], [-2.98, 3.43, 8.91], [-4.46, 2.58, 10.08], [-4.46, 4.29, 11.24], [-2.98, 3.44, 13.45], [-4.43, 4.28, 15.67], [-4.45, 2.56, 16.83], [-2.97, 3.42, 18.07], [-5.95, 6.87, 6.68], [-4.46, 6.01, 8.91], [-5.95, 5.15, 10.08], [-5.95, 6.87, 11.24], [-4.46, 6.01, 13.45], [-5.93, 6.88, 15.67], [-5.94, 5.13, 16.74], [-4.47, 6.0, 18.0], [-4.46, -0.86, 6.68], [-5.95, 8.59, 8.91], [-7.44, 7.73, 10.08], [-4.46, -0.86, 11.24], [-5.95, 8.59, 13.45], [-4.46, -0.86, 15.67], [-7.44, 7.72, 16.79], [-5.99, 8.58, 18.04], [-10.41, -0.86, 6.68], [-8.93, -1.72, 8.91], [-0.0, 0.0, 10.08], [-10.41, -0.86, 11.24], [-8.93, -1.72, 13.45], [-10.43, -0.87, 15.71], [-2.98, 10.3, 16.87], [-8.9, -1.7, 17.99], [-1.49, 4.29, 6.68], [-10.41, 0.86, 8.91], [-1.49, 2.58, 10.08], [-1.49, 4.29, 11.24], [-10.41, 0.86, 13.45], [-1.49, 4.29, 15.71], [-1.5, 2.57, 16.88], [-10.38, 0.87, 18.05], [-2.97, 6.87, 6.68], [-11.9, 3.43, 8.91], [-2.98, 5.15, 10.08], [-2.98, 6.87, 11.24], [-11.9, 3.44, 13.45], [-2.97, 6.87, 15.71], [-2.97, 5.15, 16.87], [-11.89, 3.46, 18.08], [-4.46, 9.44, 6.68], [-2.98, 8.59, 8.91], [-4.46, 7.73, 10.08], [-4.46, 9.45, 11.24], [-2.98, 8.59, 13.45], [-4.46, 9.44, 15.71], [-4.45, 7.74, 16.89], [-2.96, 8.6, 18.11], [-9.32, 0.22, 31.95], [-6.94, -0.3, 30.38], [-9.32, 0.22, 28.58], [-6.94, -0.29, 26.92], [-9.32, 0.22, 25.15], [-6.85, -0.3, 23.28], [-9.29, 0.22, 21.8], [-7.26, -0.55, 19.95], [-6.49, 2.02, 31.95], [-4.11, 1.51, 30.38], [-6.49, 2.03, 28.58], [-4.11, 1.51, 26.92], [-6.49, 2.03, 25.15], [-4.2, 1.5, 23.32], [-6.38, 1.98, 21.14], [-3.47, 1.49, 19.96], [-3.67, 3.83, 31.95], [-1.29, 3.31, 30.38], [-3.66, 3.83, 28.58], [-1.28, 3.31, 26.92], [-3.66, 3.83, 25.15], [-1.33, 3.36, 23.5], [-3.73, 3.87, 21.59], [-1.32, 3.38, 20.07], [-10.36, 7.69, 31.95], [-7.98, 7.18, 30.38], [-10.36, 7.69, 28.58], [-7.98, 7.18, 26.92], [-10.36, 7.69, 25.15], [-8.02, 7.17, 23.3], [-10.46, 7.59, 21.58], [-8.39, 7.0, 19.92], [-4.56, -0.81, 31.95], [-5.16, 8.98, 30.38], [-4.56, -0.81, 28.58], [-5.15, 8.98, 26.92], [-4.56, -0.81, 25.15], [-5.19, 8.96, 23.42], [-4.61, -0.82, 21.33], [-4.82, 9.21, 20.01], [-1.73, 0.99, 31.95], [-9.77, -2.1, 30.38], [-1.73, 1.0, 28.58], [-9.76, -2.1, 26.92], [-1.73, 1.0, 25.15], [-9.72, -2.12, 23.49], [-1.71, 1.02, 21.9], [-10.07, -1.81, 20.03], [-8.43, 4.86, 31.95], [-6.05, 4.34, 30.38], [-8.42, 4.86, 28.58], [-6.04, 4.34, 26.92], [-8.42, 4.86, 25.15], [-6.05, 4.36, 23.32], [-8.36, 4.71, 21.55], [-5.91, 4.77, 19.91], [-5.6, 6.66, 31.95], [-3.22, 6.14, 30.38], [-5.6, 6.66, 28.58], [-3.22, 6.15, 26.92], [-5.6, 6.66, 25.15], [-3.29, 6.17, 23.38], [-5.67, 6.84, 21.54], [-3.15, 6.3, 20.04], [-2.77, 8.46, 31.95], [-10.81, 5.37, 30.38], [-2.77, 8.47, 28.58], [-10.8, 5.38, 26.92], [-2.77, 8.47, 25.15], [-10.75, 5.34, 23.42], [-2.71, 8.5, 21.68], [-10.81, 4.97, 20.04], [-11.25, 3.05, 31.95], [-8.87, 2.54, 30.38], [-11.25, 3.06, 28.58], [-8.87, 2.54, 26.92], [-11.25, 3.06, 25.15], [-8.77, 2.53, 23.4], [-11.28, 3.0, 21.76], [-9.05, 2.19, 20.0]], "largest_force_eV_per_A": 0.039}, "run_times": ["structure search with the learned potential PET-MAD and D3 (200 atoms): 166 s on 16 vCPUs (Intel Xeon).", "r²SCAN+rVV10 relaxation of a slab in our DFT code, 2 runs (200 atoms): 3,872 to 5,646 s each on 16 vCPUs (AMD EPYC, Intel Xeon).", "r²SCAN+rVV10 single point of a slab in our DFT code, 2 runs (200 atoms): 2,894 to 3,841 s each on 60 vCPUs (Intel Xeon).", "r²SCAN+rVV10 relaxation of a slab in our DFT code, 2 runs (120 atoms): 35 to 165 s each on 16 vCPUs (AMD EPYC, Intel Xeon).", "r²SCAN+rVV10 single point of a slab in our DFT code, 2 runs (120 atoms): 43 to 142 s each on 16 vCPUs (AMD EPYC).", "r²SCAN+rVV10 relaxation of a slab in our DFT code (80 atoms): 486 s on 16 vCPUs (AMD EPYC).", "r²SCAN+rVV10 single point of a slab in our DFT code (80 atoms): 1,750 s on 16 vCPUs (Intel Xeon)."]}